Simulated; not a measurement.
{"formula": "RbPuNbO6", "space_group": "C2", "property": "relaxed structure and formation energy", "method": {"name": "r²SCAN", "program": "dft", "known_error": "On compounds of Pa to Cm in our tests, with or without rVV10, it missed over 50 measured formation enthalpies by 0.07 to 0.08 eV per atom and 147 volumes by 2.2% on average."}, "notes": ["A learned potential took the relaxation's first steps, and DFT finished it. No distortion of lower symmetry was looked for, except any that an order of spins or orbitals brings, so the crystal may be unstable against one.", "The values with spin–orbit coupling rest on a further run, with no atom moved and the spins started along c. All the others leave it out. With Pa to Cm we haven't tested the coupling's effect on the formation energy against measurement, and it can differ much between functionals and between programs.", "The hull is built from a list of measured and predicted phases of these elements, in the same method. Most of those were relaxed by a learned potential and then loosely by DFT, which in a few left the potential's cell as it was.", "In our tests the cohesive energies of 22 transition metals missed by 0.4 eV per atom on average, and a compound carries its elements' errors in proportion.", "In our tests the cohesive energies of Th to Cm missed by up to 1 eV per atom.", "The density takes Pu's mass number as 244.", "A label such as O1 counts that element's sites, in the structure's order.", "The formation energy is relative to bcc Rb, distorted δ-Pu (not its usual form, antiferromagnetic in r²SCAN, unlike the real metal), bcc Nb and O₂ molecules.", "Our list of phases has no other structure of this formula, so none was compared.", "A partly filled 5f shell has several states in r²SCAN, and a calculation can end in one that is up to 0.1 eV per atom above the lowest, with another gap and another ranking of the magnetic orders.", "The moments on plutonium are the spins alone, without the orbital moment, which opposes the spin and is usually as large or larger. The real moments on plutonium, and their order, may be quite different, or they may vanish.", "Plutonium has no stable isotope, so this crystal is radioactive.", "r²SCAN can choose the wrong magnetic order, or give one to a crystal that really has none."], "caution": "Some of these results are doubtful; see the notes after them.", "structure": {"cell": {"a": 5.298, "b": 10.488, "c": 6.115, "beta": 93.98}, "sites": [["Rb", "2a", 0, 0, 0], ["Pu", "2b", 0, 0.6854, 0.5], ["Nb", "2b", 0, 0.3797, 0.5], ["O", "4c", 0.1301, 0.504, 0.3284], ["O", "4c", 0.2129, 0.8195, 0.3201], ["O", "4c", 0.2158, 0.1958, 0.3152]], "relaxed_in": "r²SCAN", "before_relaxation": {"source": "a calculated one from the Alexandria database", "space_group": "C2", "cell": {"a": 5.379, "b": 10.277, "c": 6.243, "beta": 92.84}, "sites": [["Rb", "2a", 0, 0, 0], ["Pu", "2b", 0, 0.6794, 0.5], ["Nb", "2b", 0, 0.3659, 0.5], ["O", "4c", 0.127, 0.499, 0.3295], ["O", "4c", 0.2051, 0.814, 0.3187], ["O", "4c", 0.2091, 0.1946, 0.3196]]}}, "values": {"formation_energy_eV_per_atom": -2.668, "energy_above_hull_meV_per_atom": 69, "cohesive_energy_eV_per_atom": 5.72, "band_gap_eV": 1.32, "gap_is_direct": true, "least_direct_gap_eV": 1.32, "density_g_per_cm3": 5.08, "volume_Å3_per_atom": 18.83, "magnetic_order": "ferromagnetic", "kind_of_order_is_decided_in_this_method": false, "net_moment_μB_per_formula_unit": 2.0, "formation_energy_with_spin_orbit_eV_per_atom": -2.713, "band_gap_with_spin_orbit_eV": 1.23, "dimensions_of_bonding": 3, "is_polar": true, "nearest_neighbours_Å": {"Pu–O": 1.82, "Nb–O": 1.84, "Rb–O": 2.89}, "neighbours": {"Rb": "6 O (2 at 2.89, 2 at 2.90 and 2 at 2.99 Å) [RbO₆ octahedron, angles 78 to 103°]", "Pu": "6 O (2 at 1.82, 2 at 2.15 and 2 at 2.30 Å, the nearest two 173° apart) [PuO₆ octahedron, uneven bonds, angles 68 to 98°]", "Nb": "6 O (2 at 1.84, 2 at 1.92 and 2 at 2.55 Å)", "O1": "1 Nb at 1.84 Å, 1 Pu at 2.30 Å and 1 Rb at 2.90 Å", "O2": "1 Nb at 1.92 Å, 1 Pu at 2.15 Å and 1 Rb at 2.89 Å", "O3": "1 Pu at 1.82 Å, 1 Nb at 2.55 Å and 1 Rb at 2.99 Å"}, "shortest_distances_of_other_pairs_Å": {"Pu–Nb": 3.21}, "lowest_mixture_of_other_formulas": [{"formula": "RbNb3O8", "space_group": "Cmcm", "share_of_atoms": 0.444, "formation_energy_eV_per_atom": -2.852, "structure_is_by_analogy": true}, {"formula": "RbPuO4", "space_group": "P2_1/c", "share_of_atoms": 0.444, "formation_energy_eV_per_atom": -2.411, "structure_is_by_analogy": true}, {"formula": "PuO2", "space_group": "Fm-3m", "share_of_atoms": 0.111, "formation_energy_eV_per_atom": -3.581, "structure_is_from": "the Materials Project"}], "energy_above_that_mixture_meV_per_atom": 69}, "notes_on_the_results": {"notes": ["The lowest orders that were compared lie within 1 meV per magnetic atom of each other, so in this method the crystal would order only below about 10 K, if at all, unless other pairs of spins couple more strongly.", "Through its 6 O, Pu shares edges with 3 Nb. Through its 6 O, Nb shares edges with 3 Pu. That count leaves out Rb.", "The magnetic order is undecided, since the lowest states are too close to rank with confidence.", "The band gap is direct, at a point near k = (0.6, 0, −0.41). Both edges of the gap belong to the majority spin. The conduction bands are as low at a point near k = (0.6, 0, −0.27), to within 0.01 eV. r²SCAN puts the filled 5f levels of plutonium too high and the empty ones too low, so the real gap may be much wider than r²SCAN's, as it was by 1.5 to 2 eV in our tests of three dioxides. Here k is in the reciprocal axes of the conventional cell."]}, "run_times": {"relaxation_and_ground_state": ["The learned potential PET-OMat, first guess at the structure, which DFT may not use (9 atoms): 6 s on 4 vCPUs (AMD EPYC).", "r²SCAN single point, 10 runs: from 9 s (9 atoms, 60 k-points, light settings) to 59 s (18 atoms, 30 k-points, spin-polarised, light settings) on 4 vCPUs (Intel Xeon), summing to 6.7 min.", "r²SCAN single point, 11 runs (spin-polarised): from 18 s (18 atoms, 30 k-points, light settings) to 37 s (18 atoms, 40 k-points, light settings) on 16 vCPUs, summing to 5.2 min.", "r²SCAN relaxation (9 atoms, 60 k-points, spin-polarised, 11 steps): 2.0 min on 16 vCPUs (Intel Xeon).", "r²SCAN single point with band energies, 2 runs (9 atoms, 240 k-points, spin-polarised): 34 s (bands at 51 k-points) and 37 s (bands at 120 k-points) on 16 vCPUs (Intel Xeon).", "r²SCAN single point with band energies (9 atoms, 36 k-points, bands at 19 k-points, spin-polarised): 53 s on 4 vCPUs (Intel Xeon).", "r²SCAN+SOC single point with band energies (9 atoms, 36 k-points, bands at 19 k-points): 45 s on 16 vCPUs (Intel Xeon).", "Together these used 3.0 vCPU-hours."]}}